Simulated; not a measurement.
{"formula": "C12H14N2S6", "space_group": "P-1", "property": "band gap under pressure", "method": {"name": "r²SCAN+rVV10, from cells of slightly less and more volume with the shape and atoms relaxed, at 0 K", "program": "dft", "known_error": "In our tests of r²SCAN on nine mostly stiff crystals without moments, the gap's dE/d ln V was on average 1.0 eV from the measured one and its dE/dP 7 meV per GPa, though a soft crystal's error per GPa can be many times that."}, "notes": ["Its molecules, chains or layers are only weakly bound to one another, so the modulus, and any slope per GPa, is rough."], "caution": "Some of these results are doubtful; see the notes after them.", "structure": {"cell": {"a": 4.263, "b": 7.075, "c": 12.701, "alpha": 90.79, "beta": 97.17, "gamma": 97.72}, "sites": [["C", "2i", 0.0272, 0.4453, 0.2827], ["C", "2i", 0.0567, 0.2538, 0.4488], ["C", "2i", 0.2447, 0.3645, 0.37], ["C", "2i", 0.2632, 0.42, 0.1146], ["C", "2i", 0.3528, 0.7134, 0.2067], ["C", "2i", 0.4568, 0.5338, 0.0465], ["H", "2i", 0.0936, 0.6585, 0.514], ["H", "2i", 0.0884, 0.4411, 0.6862], ["H", "2i", 0.0984, 0.8692, 0.5905], ["H", "2i", 0.1518, 0.6676, 0.7559], ["H", "2i", 0.217, 0.201, 0.5122], ["H", "2i", 0.3854, 0.2701, 0.3331], ["H", "2i", 0.4117, 0.4826, 0.4097], ["N", "2i", 0.2085, 0.5282, 0.2001], ["S", "2i", 0.127, 0.1911, 0.0948], ["S", "2i", 0.3399, 0.8726, 0.3005], ["S", "2i", 0.4387, 0.2334, 0.9027]], "relaxed_in": "r²SCAN+rVV10", "starting_structure": "a measured one from the Crystallography Open Database"}, "values": {"gap_slope_with_pressure_meV_per_GPa": -95.9, "gap_slope_with_log_volume_eV": 1.15, "least_direct_gap_slope_with_log_volume_eV": 0.6, "hydrostatic_bulk_modulus_GPa": 12.0}, "ground_state": {"method": "r²SCAN+rVV10", "program": "dft", "energy_above_hull_meV_per_atom": 166, "band_gap_eV": 0.97, "magnetic_order": "none"}, "notes_on_the_results": {"notes": ["With 2% less and more volume (steps of 0.02 in ln V), and the shape and atoms relaxed, the pressure changes by +0.26 and −0.22 GPa, which is a bulk modulus of 12.0 GPa. Each 1% of volume changes a by 0.59%, b by 0.26% and c by 0.14%, and the angles too.", "The r²SCAN+rVV10 gap changes by −24 meV when squeezed and by +22 meV when stretched, so dE/d ln V is 1.15 eV and dE/dP is −95.9 meV per GPa.", "The least direct gap changes by −12 meV when squeezed and by +12 meV when stretched, so its dE/d ln V is 0.60 eV and its dE/dP is −50.0 meV per GPa.", "A slope of under 1 eV in the volume is within the method's error, so even its sign is unsure.", "The remaining notes are on the crystal's structure and ground state.", "In our tests on crystals of molecules, so narrow a gap in r²SCAN+rVV10 was typically 25 to 40% narrower than HSE06's, which may itself be too narrow."]}, "run_times": {"this_property": ["r²SCAN+rVV10 relaxation in a fixed cell, 11 runs (34 atoms, 112 k-points): from 11 s (3 steps) to 38 s (7 steps) on 16 vCPUs, summing to 4.7 min.", "r²SCAN+rVV10 single point with band energies, 3 runs (34 atoms, bands at 50 k-points): from 8 s (64 k-points) to 19 s (72 k-points) on 16 vCPUs, summing to 35 s.", "Together these used 85 vCPU-minutes."]}}